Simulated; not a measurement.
{"formula": "Mg6NiO8", "space_group": "Fm-3m", "property": "vacancy", "of": {"defect": "Mg vacancy", "charge": 0}, "method": {"name": "r²SCAN+U (U = 2.4 eV on Ni) supercell, relaxed in a fixed cell", "program": "dft", "known_error": ""}, "notes": ["It is in a supercell of 90 atoms that repeats every 10.2 Å.", "In the compound the chemical potential of Mg is at most its element's, and wherever it is lower, the vacancy costs less by as much.", "Only the neutral defect was calculated, though in a crystal with a gap a charged one may cost less.", "The remaining notes are on the crystal's structure and ground state.", "In a compound of low-spin Fe, Co or Ni without moments, the gap in r²SCAN+U can be too wide as well as too narrow."], "values": {"formation_energy_with_its_atom_put_in_its_element_eV": 9.3, "element_as": "hcp Mg (space group P6_3/mmc)", "change_of_net_moment_muB": 2.0}, "structure": {"cell": {"a": 8.327}, "sites": [["Mg", "24d", 0, 0.25, 0.25], ["Ni", "4a", 0, 0, 0], ["O", "8c", 0.25, 0.25, 0.25], ["O", "24e", 0.2275, 0, 0]], "relaxed_in": "r²SCAN+U (U = 2.4 eV on Ni)", "starting_structure": "a calculated one from the Alexandria database"}, "ground_state": {"method": "r²SCAN+U", "program": "dft", "energy_above_hull_meV_per_atom": 0, "magnetic_order": "none"}, "notes_on_the_results": {"notes": ["Relaxing moves the nearest atoms: 6 O by 0.10 Å outwards on average.", "The crystal's gap in r²SCAN+U is 2.06 eV, and the vacancy leaves 2.0 empty states in it, about 0.4 eV above the valence band.", "If Mg's charge in the crystal is +2, as was assumed, its vacancy leaves two holes. A U can hold them on single atoms, so relaxations were started with them on chosen atoms, and with none chosen. In the lowest, no single atom with a U takes up much of them. Of the three starts, two ended in that state. The start with none chosen, which was run without spin, ended with them on no single atom with a U, 0.28 eV higher. No start put a lone hole on a single anion. Other placements may be lower.", "A learned potential (PET-OMat) gave DFT its first guess, and found no other low minimum by pushing the atoms around this vacancy. Two further starting structures for DFT had a new bond between two of the vacancy's anions. Those gave no clearly lower form. Also relaxed: the same site from a starting structure with bonded anions, 0.04 eV higher (its largest move is O's 0.13 Å); the same site from a starting structure with bonded anions, 0.77 eV higher (its largest move is O's 0.67 Å, its shortest new contact is O–O at 1.44 Å and its highest filled level lies about 0.5 eV above the valence band)."]}, "run_times": {"this_property": ["The learned potential PET-OMat, relaxations of a supercell with a vacancy (89 atoms, 1 defect position): 51 s on 16 vCPUs (AMD EPYC).", "r²SCAN+U relaxation in a fixed cell, 16 runs (8 k-points): from 14 s (89 atoms, 4 steps) to 7.4 min (89 atoms, spin-polarised, 8 steps) on 16 vCPUs, summing to 27 min.", "r²SCAN+U single point, 2 runs (15 atoms): 11 s (48 k-points) and 20 s (162 k-points) on 4 vCPUs (Intel Xeon).", "r²SCAN+U single point, 2 runs (89 atoms, 3×3×3 k-mesh, spin-polarised): 33 to 63 s each on 16 vCPUs (AMD EPYC).", "Together these used 8.0 vCPU-hours.", "Its runs, timed or not, include those on the perfect crystal, but not any shared ones behind its element's energy."]}}